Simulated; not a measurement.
{"material": "amorphous Al₀.₅Si₀.₅O₀.₇N₀.₇ on Si", "family": "amorphous insulators on silicon, germanium and other cubic channels", "design": {"channel": "Si", "host": "Al", "guest": "Si", "share": 0.5, "nitrogen": 0.5}, "what": "one cell of amorphous Al₀.₅Si₀.₅O₀.₇N₀.₇", "formula": "Al26N36O37Si26", "method": "Quenched from the melt with the learned potential PET-MAD, which also gave the vibrations, and relaxed with its cell in r²SCAN (our DFT code). The gap with vibrations is from one snapshot, so its difference from the gap at rest is noisy. A gap is at Γ. It passes over one filled level for every 20 anions, and up to as many empty ones that are spread over fewer than ten atoms. The optical permittivity is from r²SCAN in VASP.", "check_against_measurements": {"summary": "This method failed its check, against internal photoemission from one group on 12 channels and photoemission from seven groups on silicon. Between channels, a change in the insulator's conduction edge over the channel's valence edge was 0.68 eV off (root mean square), where 0.5 was allowed and predicting no change gives 0.70. A change of insulator was 0.69 eV off for electrons, against 0.64, and 0.87 for holes, against 0.92. Without silica, both were about twice as far off as predicting no change. Against internal photoemission, the conduction edges of insulators other than silica lay 0.5 eV too low on silicon, on average, and 0.5 eV too high on germanium. Barriers for holes were 0.7 eV too high on average, and Al₂O₃'s and HfO₂'s on silicon 0.9 to 2.3 eV too high. Nine of the alloy channels weren't compared, SiGe among them. The channel's gap, which the barrier for electrons subtracts, is unchecked, as are the density, the permittivity and the bonds.", "properties": {}}, "caveats": ["By our own rule, a cell is partly crystallised if its cations' strongest Bragg peak is over half a perfect crystal's. Glassy ones have 0.15 to 0.4 of it, and some lie between.", "The hybrid's gaps of these glasses can miss those of real films by about 2 eV either way. Silica's is 9.9 eV against a measured 8.9 (Afanas'ev and Stesmans, 2000)."], "quench_ps": 13.8, "partly_crystallised": false, "density_g_cm3": 2.521, "optical_permittivity_zz": 2.954, "gap_ev": {"r2scan": 3.705, "hse06": 4.59, "dielectric_dependent_pbe0": 6.115, "dielectric_dependent_pbe0_with_vibrations": 6.016}, "cations": {"Al": {"anions_around": 4.077, "median_bond_angstrom": 1.845}, "Si": {"anions_around": 3.923, "median_bond_angstrom": 1.696}}, "largest_force_left_ev_angstrom": 0.048, "structure_from_learned_potential": {"lattice_angstrom": [[11.925, 0.0, 0.0], [0.0, 11.925, 0.0], [0.0, 0.0, 11.925]], "sites_fractional": [["Si", 0.5755, 0.6695, 0.0087], ["N", 0.406, 0.7541, 0.7086], ["N", 0.4184, 0.2727, 0.9975], ["O", 0.9881, 0.2397, 0.108], ["N", 0.6431, 0.8095, 0.3697], ["O", 0.8221, 0.5015, 0.6043], ["N", 0.6066, 0.1797, 0.6012], ["Si", 0.7198, 0.7181, 0.4465], ["N", 0.4225, 0.9694, 0.8581], ["Si", 0.5214, 0.5513, 0.4893], ["O", 0.4919, 0.844, 0.5367], ["N", 0.2315, 0.3804, 0.1281], ["N", 0.6163, 0.8175, 0.7613], ["N", 0.3769, 0.194, 0.7743], ["Al", 0.2456, 0.1039, 0.5402], ["N", 0.8269, 0.8124, 0.7682], ["Si", 0.9665, 0.7924, 0.7776], ["Al", 0.4249, 0.8915, 0.039], ["Si", 0.8532, 0.2313, 0.453], ["Si", 0.9584, 0.2091, 0.9816], ["O", 0.7188, 0.3912, 0.9188], ["Si", 0.1758, 0.7851, 0.4251], ["Si", 0.5288, 0.8843, 0.4075], ["Al", 0.5162, 0.0647, 0.9363], ["Si", 0.4935, 0.3013, 0.1213], ["Si", 0.1948, 0.8057, 0.061], ["Al", 0.4723, 0.8274, 0.8249], ["O", 0.2401, 0.1357, 0.0663], ["N", 0.3529, 0.0185, 0.6333], ["Al", 0.6068, 0.4737, 0.8586], ["Al", 0.6835, 0.0517, 0.5118], ["Al", 0.5483, 0.7551, 0.6391], ["O", 0.6771, 0.5697, 0.7574], ["O", 0.795, 0.3012, 0.7368], ["Si", 0.2827, 0.4557, 0.5046], ["Si", 0.1972, 0.3775, 0.2674], ["Al", 0.6877, 0.1723, 0.7437], ["N", 0.4161, 0.8274, 0.3394], ["O", 0.1304, 0.5197, 0.9483], ["O", 0.2053, 0.0334, 0.8083], ["Si", 0.468, 0.2665, 0.8595], ["N", 0.1093, 0.0616, 0.4816], ["Al", 0.4466, 0.1201, 0.3426], ["N", 0.4902, 0.4225, 0.1941], ["Si", 0.1206, 0.6564, 0.9426], ["O", 0.5117, 0.381, 0.8023], ["Al", 0.4685, 0.1057, 0.5633], ["N", 0.9488, 0.2742, 0.551], ["O", 0.7427, 0.6256, 0.3503], ["N", 0.5021, 0.5934, 0.3485], ["Si", 0.8326, 0.3221, 0.8695], ["Al", 0.377, 0.6833, 0.3926], ["O", 0.7291, 0.0336, 0.767], ["Al", 0.0069, 0.2122, 0.2487], ["Al", 0.3568, 0.8678, 0.6055], ["N", 0.004, 0.7135, 0.6543], ["O", 0.3033, 0.3864, 0.6173], ["N", 0.3112, 0.8464, 0.1293], ["O", 0.8884, 0.2369, 0.325], ["Si", 0.6931, 0.5316, 0.6209], ["O", 0.3396, 0.5957, 0.1649], ["O", 0.6998, 0.6974, 0.9628], ["Al", 0.0423, 0.1612, 0.5921], ["Al", 0.3716, 0.1088, 0.1321], ["N", 0.0145, 0.678, 0.8534], ["O", 0.6221, 0.263, 0.1085], ["N", 0.968, 0.3399, 0.9065], ["O", 0.2361, 0.681, 0.3483], ["Al", 0.4316, 0.3465, 0.3158], ["Al", 0.6844, 0.2435, 0.9855], ["Si", 0.0839, 0.409, 0.8591], ["O", 0.5235, 0.2885, 0.4176], ["O", 0.3505, 0.0279, 0.2632], ["O", 0.1267, 0.5065, 0.2576], ["O", 0.5308, 0.5616, 0.9428], ["Si", 0.465, 0.558, 0.199], ["O", 0.0346, 0.9034, 0.8071], ["O", 0.1076, 0.9047, 0.0624], ["Al", 0.2986, 0.6645, 0.64], ["O", 0.1316, 0.6743, 0.0877], ["Si", 0.3351, 0.0548, 0.7764], ["N", 0.0666, 0.0691, 0.2335], ["N", 0.249, 0.7822, 0.5441], ["Si", 0.616, 0.3051, 0.5152], ["O", 0.742, 0.3115, 0.4708], ["O", 0.1143, 0.2865, 0.3145], ["O", 0.8115, 0.103, 0.4785], ["Si", 0.9616, 0.7252, 0.5257], ["N", 0.5451, 0.028, 0.4293], ["Si", 0.7275, 0.9079, 0.7195], ["O", 0.834, 0.7542, 0.5103], ["N", 0.1988, 0.3268, 0.8627], ["Al", 0.9131, 0.3875, 0.6444], ["N", 0.5932, 0.4445, 0.5601], ["N", 0.1896, 0.8955, 0.3372], ["Al", 0.2569, 0.2851, 0.0081], ["O", 0.7041, 0.9248, 0.5855], ["O", 0.4916, 0.7784, 0.9672], ["N", 0.4873, 0.022, 0.0758], ["N", 0.3812, 0.5788, 0.5262], ["N", 0.4303, 0.218, 0.2247], ["O", 0.1605, 0.5189, 0.5008], ["O", 0.1984, 0.6102, 0.7285], ["O", 0.0053, 0.0991, 0.719], ["Al", 0.26, 0.2915, 0.7239], ["Al", 0.1226, 0.5862, 0.3781], ["N", 0.045, 0.7176, 0.4183], ["Si", 0.1121, 0.0162, 0.3503], ["Al", 0.209, 0.5349, 0.1269], ["O", 0.3629, 0.1529, 0.4642], ["Al", 0.6236, 0.6806, 0.2789], ["N", 0.3016, 0.4029, 0.3715], ["N", 0.5621, 0.6528, 0.1466], ["N", 0.6295, 0.6505, 0.5512], ["Si", 0.0666, 0.0377, 0.8218], ["O", 0.1842, 0.2025, 0.6304], ["N", 0.8192, 0.2002, 0.9444], ["Si", 0.0631, 0.6029, 0.7302], ["Si", 0.3164, 0.8942, 0.2644], ["Al", 0.7201, 0.7158, 0.8214], ["O", 0.2204, 0.7533, 0.9332], ["N", 0.0241, 0.4653, 0.7342], ["Al", 0.1082, 0.0527, 0.0815], ["N", 0.0365, 0.0955, 0.9487], ["N", 0.5911, 0.1839, 0.8728]]}, "structure_after_r2scan": {"lattice_angstrom": [[11.854, 0.018, -0.411], [0.018, 11.996, -0.07], [-0.411, -0.07, 11.723]], "sites_fractional": [["Si", 0.5769, 0.6697, 0.0092], ["N", 0.4126, 0.7577, 0.7088], ["N", 0.4226, 0.2505, 0.9964], ["O", 0.9153, 0.2271, 0.0902], ["N", 0.6366, 0.8021, 0.3717], ["O", 0.8372, 0.5314, 0.5824], ["N", 0.6112, 0.1818, 0.6227], ["Si", 0.7197, 0.7182, 0.4538], ["N", 0.4227, 0.9733, 0.8732], ["Si", 0.5244, 0.5506, 0.493], ["O", 0.4995, 0.8522, 0.5436], ["N", 0.2275, 0.3634, 0.1232], ["N", 0.6235, 0.8156, 0.774], ["N", 0.3853, 0.1908, 0.7601], ["Al", 0.2421, 0.0997, 0.5382], ["N", 0.8343, 0.7991, 0.7728], ["Si", 0.9746, 0.7872, 0.7719], ["Al", 0.4232, 0.8933, 0.0423], ["Si", 0.8448, 0.2308, 0.4537], ["Si", 0.9443, 0.2103, 0.9585], ["O", 0.7263, 0.4032, 0.9267], ["Si", 0.1688, 0.7808, 0.4159], ["Si", 0.531, 0.886, 0.4098], ["Al", 0.5063, 0.0799, 0.9679], ["Si", 0.5035, 0.2867, 0.1285], ["Si", 0.1927, 0.8099, 0.0615], ["Al", 0.4806, 0.8344, 0.83], ["O", 0.2395, 0.1257, 0.0678], ["N", 0.3461, 0.0135, 0.6396], ["Al", 0.6101, 0.4801, 0.8546], ["Al", 0.6807, 0.0526, 0.5222], ["Al", 0.553, 0.7561, 0.6445], ["O", 0.6928, 0.5709, 0.764], ["O", 0.8056, 0.3836, 0.721], ["Si", 0.2811, 0.4538, 0.4991], ["Si", 0.1841, 0.3693, 0.2579], ["Al", 0.6959, 0.1482, 0.7773], ["N", 0.4088, 0.8259, 0.3482], ["O", 0.1478, 0.5202, 0.9558], ["O", 0.2037, 0.0443, 0.817], ["Si", 0.4755, 0.2618, 0.8614], ["N", 0.1032, 0.0662, 0.4692], ["Al", 0.4539, 0.1262, 0.367], ["N", 0.4903, 0.4116, 0.1939], ["Si", 0.1299, 0.6573, 0.9464], ["O", 0.516, 0.3765, 0.8093], ["Al", 0.4526, 0.1394, 0.6189], ["N", 0.9493, 0.2851, 0.5451], ["O", 0.7418, 0.6215, 0.3606], ["N", 0.4992, 0.5873, 0.3471], ["Si", 0.8353, 0.3549, 0.8523], ["Al", 0.3745, 0.6791, 0.3851], ["O", 0.7405, 0.0146, 0.7999], ["Al", 0.9754, 0.2078, 0.2322], ["Al", 0.3612, 0.8672, 0.6], ["N", 0.0145, 0.7127, 0.6477], ["O", 0.3043, 0.3866, 0.6159], ["N", 0.3096, 0.8571, 0.1323], ["O", 0.8687, 0.2216, 0.322], ["Si", 0.7105, 0.5338, 0.6253], ["O", 0.3376, 0.5821, 0.1525], ["O", 0.7052, 0.694, 0.9771], ["Al", 0.0384, 0.1653, 0.5816], ["Al", 0.368, 0.096, 0.1519], ["N", 0.0257, 0.6736, 0.8482], ["O", 0.6347, 0.2611, 0.1081], ["N", 0.9725, 0.3484, 0.9079], ["O", 0.2299, 0.6789, 0.3377], ["Al", 0.4268, 0.3429, 0.3148], ["Al", 0.7012, 0.2564, 0.985], ["Si", 0.0915, 0.4069, 0.8574], ["O", 0.515, 0.2861, 0.4315], ["O", 0.3385, 0.0327, 0.2855], ["O", 0.1232, 0.5014, 0.2381], ["O", 0.5288, 0.5724, 0.9242], ["Si", 0.4651, 0.547, 0.1948], ["O", 0.0387, 0.9036, 0.7978], ["O", 0.1016, 0.9056, 0.0481], ["Al", 0.3043, 0.6664, 0.6366], ["O", 0.1281, 0.6844, 0.0872], ["Si", 0.3316, 0.0488, 0.7812], ["N", 0.0525, 0.0721, 0.2176], ["N", 0.2476, 0.781, 0.539], ["Si", 0.6169, 0.3044, 0.5301], ["O", 0.7331, 0.3091, 0.4699], ["O", 0.0856, 0.2914, 0.2916], ["O", 0.8095, 0.1072, 0.4956], ["Si", 0.9608, 0.7185, 0.5165], ["N", 0.5572, 0.0248, 0.4208], ["Si", 0.7346, 0.8988, 0.7324], ["O", 0.8376, 0.7686, 0.5089], ["N", 0.2041, 0.321, 0.8604], ["Al", 0.9221, 0.4086, 0.6295], ["N", 0.6017, 0.4464, 0.5691], ["N", 0.1768, 0.8933, 0.3283], ["Al", 0.26, 0.2691, 0.0071], ["O", 0.709, 0.9292, 0.5994], ["O", 0.4968, 0.7836, 0.9745], ["N", 0.486, 0.0172, 0.0999], ["N", 0.3819, 0.5756, 0.5228], ["N", 0.4391, 0.2103, 0.2322], ["O", 0.158, 0.5159, 0.4874], ["O", 0.2132, 0.6097, 0.7273], ["O", 0.0021, 0.0971, 0.7042], ["Al", 0.2588, 0.2938, 0.7186], ["Al", 0.1172, 0.5831, 0.3606], ["N", 0.0385, 0.7102, 0.4066], ["Si", 0.1034, 0.0172, 0.3369], ["Al", 0.2089, 0.5158, 0.1117], ["O", 0.3666, 0.1553, 0.4856], ["Al", 0.6216, 0.6736, 0.2818], ["N", 0.2937, 0.392, 0.3666], ["N", 0.5603, 0.6391, 0.1446], ["N", 0.6332, 0.6514, 0.5574], ["Si", 0.0634, 0.0385, 0.8129], ["O", 0.1823, 0.2009, 0.6264], ["N", 0.81, 0.2164, 0.8819], ["Si", 0.078, 0.6043, 0.7259], ["Si", 0.3101, 0.8982, 0.2721], ["Al", 0.7297, 0.7118, 0.8355], ["O", 0.2283, 0.7532, 0.9374], ["N", 0.0397, 0.4682, 0.7303], ["Al", 0.1038, 0.0495, 0.0731], ["N", 0.0283, 0.1007, 0.9388], ["N", 0.5927, 0.1763, 0.8871]]}, "run_times": ["r²SCAN and HSE06 on the channel's crystal in our DFT code (8 atoms): 26 s on 16 vCPUs (Intel Xeon).", "melt, quench and vibrations of the glass with PET-MAD, 6 runs (125 atoms): 3,149 to 3,242 s each on 4 vCPUs (AMD EPYC).", "r²SCAN relaxation of the glass in our DFT code, 6 runs (125 atoms): 119 to 479 s each on 16 vCPUs (AMD EPYC).", "levels of the glass in our DFT code, once with HSE06 and twice with dielectric-dependent PBE0, 6 runs (125 atoms): 176 to 347 s each on 16 vCPUs (AMD EPYC, Intel Xeon).", "melt and quench of the insulator on the channel with PET-MAD, 10 runs (245 atoms): 767 to 2,510 s each on 16 vCPUs (AMD EPYC, Intel Xeon).", "r²SCAN relaxation of the stack in our DFT code, 10 runs (245 atoms): 85 to 285 s each on 16 vCPUs (AMD EPYC, Intel Xeon)."]}